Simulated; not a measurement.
{"formula": "CsSbSe2", "space_group": "P2_1/c", "property": "the band gap as a Kohn–Sham gap plus an explicit derivative discontinuity", "method": {"name": "the GLLB-SC potential, starting from the crystal as relaxed in r²SCAN+rVV10", "program": "GPAW 26.7.0", "run_in": "GLLB-SC", "in_general": "Kuisma and colleagues' potential (2010) models exact exchange, and jumps when an electron is added. It runs self-consistently on the ground state's structure, in any antiferromagnetic order, without spin–orbit coupling. Against measured gaps (Tran and Blaha's list, 2017), at measured cells, ours err by 0.35 eV without bias for 29 common s–p semiconductors. They average 0.8 eV too high for 19 wide-gap insulators, and 0.9 too low for four copper(I) compounds. GPAW gives the levels and the discontinuity, and our own scripts find the band edges. Any check in JDFTx uses pseudopotentials from an atomic solver of our own, since it can't read GPAW's files."}, "structure": {"cell": {"a": 7.569, "b": 10.193, "c": 7.477, "beta": 102.74}, "sites": [["Cs", "4e", 0.1655, 0.5614, 0.2881], ["Sb", "4e", 0.4096, 0.1692, 0.369], ["Se", "4e", 0.1725, 0.2477, 0.5453], ["Se", "4e", 0.3233, 0.5699, 0.7964]], "relaxed_in": "r²SCAN+rVV10", "starting_structure": "a measured one from the Crystallography Open Database"}, "values": {"band_gap_in_GLLB-SC_in_eV": 2.3, "excess_of_the_least_direct_gap_over_the_band_gap_in_GLLB-SC_in_eV": 0.25}, "notes_on_the_results": {"notes": ["Band gap in GLLB-SC, by GPAW, on the structure that r²SCAN+rVV10 gave: 2.30 eV, indirect, from a point near k = (0.01, 0, 0.34) to the zone-boundary point k = (0.5, 0, 0). The least direct gap is 2.55 eV, at a point near k = (0.41, 0, 0.03). Here k is in the reciprocal axes of the conventional cell.", "The Kohn–Sham levels lie 1.60 eV apart, and the derivative discontinuity raises the empty ones by 0.70 eV.", "Band gap in r²SCAN+rVV10 itself, by our DFT code in the ground state: 1.54 eV, indirect, from a point near k = (0.01, 0, 0.37) to the zone-boundary point k = (0.5, 0, 0)."]}, "run_times": {"this_calculation": ["GPAW, GLLB-SC ground state and band-edge search (16 atoms, 16 k-points): 10 min on 16 vCPUs (Intel Xeon)."]}}